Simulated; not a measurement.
{"material": "amorphous SiO₂/largely crystalline HfO₂ with an oxide layer of 75% Sc and 25% La", "family": "dipole layers between amorphous silica and largely crystalline hafnia", "design": {"dopant": "La", "codopant": "Sc", "share": 75}, "added_cations_1e14_per_cm2": {"La": 1.81, "Sc": 5.44}, "method": "Learned potentials made this structure. NEP89 quenched the two films, and PET-MAD relaxed them, and then, with every mass set to 25 u, melted the middle of the stack at 5000 K, held it at 3200 K for 4.5 ps, cooled it to 1400 K in 9 ps and then to 100 K, and relaxed it. r²SCAN at 500 eV (PAW, Γ point, dipole correction) then relaxed it for up to 12 steps, towards 0.12 eV/Å. Atoms tagged 0 stayed where the potentials put them, and those tagged 2 moved as one body. The undoped stacks' and crystalline oxides' values were calculated beforehand in the DFT code, with the same PAW files. A threshold shift is the vacuum step of a blank, which is the same stack with a layer of HfO₂, less this stack's.", "check_against_measurements": "This method missed its check: for six elements, differences between mean shifts were 0.32 V off, where 0.25 was allowed and predicting no change gives 0.44. That supports a large change's direction, and not its size. The other quantities are unchecked. Measured with Sc alone, in other stacks: −0.05 V for a whole film of its oxide, with fixed charge taken out (Adachi et al., ECS Transactions 11(4), 157, 2007).", "limits": "There is no silicon channel, gate metal or fixed charge, and the layer was put at the interface by hand. The potentials have no explicit long-range electrostatics. PET-MAD's energies favour large dipoles more than r²SCAN's do, so it probably exaggerates differences between layers. The slab's free faces can set its gap. The melt's height is fixed by an assumed volume for each oxide, which the added thickness mostly repeats.", "note": "This is one small glass. Its step scatters from glass to glass by 0.6 to 1.2 V, depending on the layer, so only the mean of many is a prediction. A state's shares are as the DFT code divides it among the atoms, and another division would give other shares.", "zero_of_the_shifts": "The blank only adds HfO₂ to HfO₂, which should shift nothing, yet its vacuum step lies 0.26 ± 0.05 V from that of the stack with no layer, for an unknown cause. So the zero of these shifts is unsure by about that much, and those from the blank were mostly more negative than the measured ones.", "threshold_shift_of_all_cells_V": {"mean": -0.344, "standard_error": 0.061, "cells": 128, "mean_from_the_stack_with_no_layer": -0.079}, "r2SCAN": {"vacuum_step_hafnia_less_silica_eV": -1.546, "slab_gap_eV": 4.478, "highest_filled_state_shares": {"O": 0.95, "Si": 0.01, "Hf": 0.02, "La": 0.0, "Sc": 0.01}, "lowest_empty_state_shares": {"O": 0.39, "Si": 0.0, "Hf": 0.6, "La": 0.0, "Sc": 0.01}, "threshold_shift_V": 0.798, "largest_force_left_eV_per_angstrom": 0.091, "dopants": {"La": {"effective_coordination_number": 4.99, "oxygen_bond_angstrom": 2.426, "share_of_its_oxygens_on_Si": 0.4, "share_of_its_oxygens_on_Hf": 0.7}, "Sc": {"effective_coordination_number": 4.68, "oxygen_bond_angstrom": 2.059, "share_of_its_oxygens_on_Si": 0.35, "share_of_its_oxygens_on_Hf": 0.6}}, "Si_O_Si_bridges": 42, "oxygens_on_one_Si": 12, "O_O_bonds": 0}, "structure_from_the_learned_potentials": {"cell_angstrom": [10.5, 10.5, 29.0], "elements": "O Si Si O Si Si O O O O O O O O Si Si O Si O O Si O Si O O O O O O O O O Si Si Si Si O Si O O O O O O O O O Si Si Si O O Si O Si Si Si O O Si O Si O O O O O O O O Si O O O O Hf O Hf Hf O O Hf O O Hf O O O O O O O O O Hf O O O O Hf Hf O Hf Hf Hf O O Hf O Hf O O Hf Hf Hf O Hf O Hf Hf O Hf O O O O O O O O O O O O Hf O O Hf O O Hf Hf O O O O La Sc O Sc O O O O O Sc La O O O Sc O Sc Sc", "tags": "00111101010010011110101010000111100000111001111110000100010111100000100121211221211121122222111212121221122221222221121211111112212111122221121211111111111111111111", "positions_angstrom": [[3.792, 8.636, 7.829], [7.759, 6.128, 6.096], [9.274, 1.131, 9.567], [7.277, 8.613, 11.13], [0.132, 8.721, 9.148], [2.176, 9.464, 11.346], [2.529, 9.743, 5.9], [4.131, 4.85, 9.983], [0.84, 8.974, 7.703], [9.695, 7.397, 9.113], [9.82, 1.981, 8.232], [0.315, 0.647, 6.212], [1.248, 8.549, 10.331], [5.934, 2.507, 5.806], [5.158, 8.145, 8.57], [7.636, 10.131, 11.608], [7.925, 3.64, 11.868], [3.146, 1.179, 9.255], [6.726, 0.219, 12.825], [5.305, 6.587, 8.188], [10.319, 9.315, 12.99], [7.894, 6.068, 7.707], [3.934, 3.405, 10.76], [7.062, 10.428, 5.76], [7.05, 3.432, 9.372], [6.581, 5.103, 5.648], [7.075, 1.338, 7.958], [5.059, 8.904, 5.522], [7.426, 7.683, 5.687], [5.09, 8.045, 10.184], [3.188, 8.644, 12.278], [7.721, 0.761, 10.303], [7.485, 4.494, 10.536], [0.003, 4.905, 6.235], [1.467, 10.311, 6.985], [2.9, 5.617, 6.029], [6.392, 8.9, 7.828], [5.436, 4.038, 6.113], [3.553, 3.665, 12.282], [5.727, 7.325, 12.819], [9.87, 2.063, 10.774], [0.161, 3.307, 6.082], [8.515, 2.015, 5.909], [6.654, 5.876, 10.821], [4.088, 10.027, 16.164], [9.171, 9.917, 12.043], [2.772, 2.605, 9.94], [9.412, 2.917, 12.058], [6.065, 2.059, 9.163], [7.073, 1.446, 6.339], [10.377, 5.223, 7.834], [4.625, 1.343, 8.537], [3.629, 8.592, 6.193], [8.93, 5.046, 10.023], [6.535, 8.962, 6.189], [9.963, 1.967, 6.612], [4.356, 5.309, 8.453], [1.443, 10.369, 15.706], [9.2, 5.596, 5.514], [2.83, 0.589, 16.103], [2.981, 0.048, 10.424], [6.173, 7.408, 11.28], [9.841, 10.128, 9.406], [1.372, 5.433, 5.561], [4.016, 4.548, 5.442], [2.956, 5.472, 7.654], [5.168, 4.098, 7.728], [2.117, 0.875, 8.058], [0.111, 7.709, 13.08], [3.246, 7.139, 5.621], [9.157, 5.873, 8.687], [9.179, 2.08, 13.458], [4.345, 7.481, 23.558], [9.88, 5.681, 14.538], [0.848, 10.295, 23.513], [6.027, 0.045, 19.49], [4.376, 9.15, 19.855], [0.847, 3.675, 22.023], [4.348, 8.927, 22.036], [9.732, 9.503, 14.514], [6.1, 5.09, 21.542], [2.487, 5.153, 19.357], [8.118, 6.332, 19.157], [4.464, 1.229, 19.469], [4.347, 3.674, 22.025], [0.923, 1.194, 19.55], [2.538, 9.267, 18.053], [6.099, 10.34, 21.552], [0.846, 5.041, 23.498], [7.845, 10.294, 23.513], [7.849, 5.042, 23.498], [2.598, 5.089, 21.542], [7.845, 3.916, 19.973], [7.638, 1.186, 18.974], [4.324, 8.324, 17.566], [7.845, 2.237, 23.554], [5.816, 6.734, 18.129], [7.845, 7.482, 23.557], [0.001, 4.007, 12.554], [6.096, 6.337, 23.128], [7.652, 7.947, 18.061], [4.345, 2.235, 23.556], [0.847, 8.929, 22.038], [0.903, 2.59, 17.96], [8.027, 2.456, 17.399], [2.598, 2.56, 21.741], [9.597, 7.814, 21.747], [7.847, 8.928, 22.037], [9.596, 10.341, 21.557], [6.23, 5.053, 19.288], [6.096, 7.814, 21.745], [2.596, 10.341, 21.554], [9.596, 6.336, 23.128], [9.595, 1.093, 23.137], [2.597, 6.336, 23.128], [2.957, 6.767, 18.206], [9.571, 4.986, 19.479], [0.847, 2.237, 23.553], [9.639, 10.423, 19.369], [6.096, 1.09, 23.135], [3.238, 1.676, 14.943], [1.017, 7.949, 18.225], [5.715, 3.185, 14.183], [6.572, 3.923, 17.662], [0.894, 3.83, 19.867], [7.876, 1.105, 15.877], [9.826, 1.11, 17.674], [9.596, 2.562, 21.743], [4.351, 10.293, 23.51], [4.129, 7.39, 15.79], [4.348, 5.04, 23.499], [4.256, 4.64, 15.805], [0.635, 6.345, 19.354], [0.727, 9.161, 19.922], [3.733, 3.447, 14.268], [9.598, 5.089, 21.541], [6.095, 2.561, 21.742], [7.846, 3.676, 22.024], [2.598, 7.815, 21.746], [4.35, 4.412, 19.764], [2.75, 0.223, 19.454], [2.597, 1.092, 23.136], [7.881, 9.198, 19.87], [0.847, 7.481, 23.557], [5.278, 2.45, 10.628], [2.123, 5.014, 14.354], [6.433, 5.234, 15.623], [2.698, 5.837, 16.165], [2.562, 1.381, 17.541], [9.899, 3.698, 14.734], [6.14, 9.323, 17.819], [0.911, 7.153, 16.372], [9.589, 3.73, 17.901], [0.435, 2.5, 15.878], [8.004, 7.253, 16.218], [0.766, 5.782, 13.124], [4.587, 8.968, 13.932], [1.13, 10.123, 12.447], [2.057, 4.298, 17.597], [8.083, 3.596, 15.486], [9.784, 7.525, 15.281], [9.622, 8.864, 17.881], [7.21, 1.876, 14.149], [10.11, 0.608, 15.707]]}, "structure_after_r2SCAN": {"cell_angstrom": [10.5, 10.5, 29.0], "elements": "O Si Si O Si Si O O O O O O O O Si Si O Si O O Si O Si O O O O O O O O O Si Si Si Si O Si O O O O O O O O O Si Si Si O O Si O Si Si Si O O Si O Si O O O O O O O O Si O O O O Hf O Hf Hf O O Hf O O Hf O O O O O O O O O Hf O O O O Hf Hf O Hf Hf Hf O O Hf O Hf O O Hf Hf Hf O Hf O Hf Hf O Hf O O O O O O O O O O O O Hf O O Hf O O Hf Hf O O O O La Sc O Sc O O O O O Sc La O O O Sc O Sc Sc", "tags": "00111101010010011110101010000111100000111001111110000100010111100000100121211221211121122222111212121221122221222221121211111112212111122221121211111111111111111111", "positions_angstrom": [[3.792, 8.636, 7.829], [7.759, 6.128, 6.096], [9.126, 1.147, 9.473], [7.172, 8.687, 11.22], [0.036, 8.771, 9.1], [2.087, 9.624, 11.29], [2.529, 9.743, 5.9], [4.151, 4.904, 9.983], [0.84, 8.974, 7.703], [9.68, 7.393, 9.127], [9.82, 1.981, 8.232], [0.315, 0.647, 6.212], [1.15, 8.719, 10.285], [5.934, 2.507, 5.806], [5.158, 8.145, 8.57], [7.459, 10.253, 11.557], [7.887, 3.63, 11.883], [3.151, 1.225, 9.219], [6.568, 0.382, 12.743], [5.305, 6.587, 8.188], [10.207, 9.626, 12.758], [7.894, 6.068, 7.707], [3.868, 3.443, 10.679], [7.062, 10.428, 5.76], [6.999, 3.419, 9.415], [6.581, 5.103, 5.648], [7.075, 1.338, 7.958], [5.059, 8.904, 5.522], [7.426, 7.683, 5.687], [5.066, 8.048, 10.188], [3.0, 8.761, 12.273], [7.457, 0.859, 10.212], [7.445, 4.498, 10.54], [0.003, 4.905, 6.235], [1.467, 10.311, 6.985], [2.9, 5.617, 6.029], [6.392, 8.9, 7.828], [5.436, 4.038, 6.113], [3.295, 3.783, 12.11], [5.656, 7.311, 12.841], [9.721, 2.061, 10.693], [0.161, 3.307, 6.082], [8.515, 2.015, 5.909], [6.656, 5.902, 10.86], [3.975, 10.363, 15.81], [9.036, 10.197, 11.818], [2.738, 2.681, 9.794], [9.442, 2.98, 11.977], [6.094, 1.968, 9.262], [7.073, 1.446, 6.339], [10.377, 5.223, 7.834], [4.625, 1.343, 8.537], [3.629, 8.592, 6.193], [8.89, 5.042, 10.015], [6.535, 8.962, 6.189], [9.963, 1.967, 6.612], [4.356, 5.309, 8.453], [1.3, 10.73, 15.376], [9.2, 5.596, 5.514], [2.706, 0.914, 15.745], [3.024, 0.13, 10.418], [6.124, 7.414, 11.308], [9.594, 10.109, 9.263], [1.372, 5.433, 5.561], [4.016, 4.548, 5.442], [2.956, 5.472, 7.654], [5.168, 4.098, 7.728], [2.117, 0.875, 8.058], [0.0, 8.032, 12.8], [3.246, 7.139, 5.621], [9.157, 5.873, 8.687], [9.276, 2.196, 13.412], [4.28, 7.907, 23.109], [9.763, 6.036, 14.137], [0.783, 10.721, 23.064], [5.971, 0.471, 19.05], [4.321, 9.55, 19.411], [0.782, 4.101, 21.574], [4.283, 9.353, 21.587], [9.596, 9.828, 14.255], [6.034, 5.516, 21.093], [2.414, 5.564, 18.926], [8.056, 6.743, 18.724], [4.392, 1.626, 19.039], [4.282, 4.1, 21.576], [0.832, 1.606, 19.132], [2.45, 9.668, 17.658], [6.034, 10.766, 21.103], [0.781, 5.466, 23.049], [7.78, 10.72, 23.064], [7.784, 5.467, 23.049], [2.532, 5.515, 21.093], [7.796, 4.311, 19.506], [7.591, 1.614, 18.62], [4.265, 8.727, 17.247], [7.78, 2.663, 23.105], [5.732, 7.192, 17.812], [7.78, 7.907, 23.108], [-0.042, 4.178, 12.344], [6.031, 6.762, 22.679], [7.57, 8.36, 17.652], [4.28, 2.661, 23.107], [0.782, 9.354, 21.59], [0.837, 2.999, 17.542], [7.903, 2.924, 17.044], [2.533, 2.986, 21.292], [9.532, 8.24, 21.298], [7.782, 9.354, 21.588], [9.531, 10.766, 21.108], [6.156, 5.475, 18.855], [6.031, 8.24, 21.296], [2.531, 10.767, 21.105], [9.531, 6.761, 22.679], [9.53, 1.519, 22.688], [2.532, 6.762, 22.679], [2.882, 7.184, 17.819], [9.505, 5.407, 19.024], [0.782, 2.663, 23.104], [9.551, 10.855, 18.918], [6.031, 1.515, 22.686], [3.173, 1.947, 14.579], [0.927, 8.37, 17.812], [5.564, 3.593, 13.845], [6.462, 4.37, 17.234], [0.808, 4.242, 19.429], [7.632, 1.545, 15.603], [9.722, 1.571, 17.245], [9.531, 2.988, 21.294], [4.286, 10.719, 23.061], [4.161, 7.747, 15.471], [4.283, 5.466, 23.05], [4.152, 5.049, 15.494], [0.564, 6.758, 18.924], [0.65, 9.586, 19.492], [3.586, 3.769, 14.05], [9.533, 5.515, 21.092], [6.03, 2.987, 21.293], [7.78, 4.102, 21.575], [2.532, 8.241, 21.297], [4.278, 4.823, 19.338], [2.662, 0.639, 19.025], [2.532, 1.517, 22.687], [7.802, 9.614, 19.438], [0.782, 7.907, 23.108], [5.19, 2.459, 10.662], [1.992, 5.382, 14.034], [6.278, 5.707, 15.1], [2.622, 6.275, 15.789], [2.492, 1.767, 17.153], [9.867, 4.109, 14.498], [6.082, 9.753, 17.386], [0.826, 7.522, 15.988], [9.534, 4.207, 17.387], [0.491, 2.887, 15.503], [7.87, 7.608, 15.82], [0.671, 6.084, 12.76], [4.608, 9.307, 13.714], [1.016, 10.444, 12.243], [1.985, 4.716, 17.18], [7.98, 3.982, 15.056], [9.676, 7.855, 14.928], [9.534, 9.272, 17.46], [7.113, 2.35, 13.871], [10.005, 1.06, 15.262]]}, "run_times": ["melt and quench of 2 cells with the learned potential PET-MAD, 64 runs (164 atoms): 1,986 to 5,424 s each on 4 vCPUs (AMD EPYC, Intel Xeon).", "r²SCAN relaxation, 128 runs (164 atoms): 110 to 802 s each on 16 vCPUs (AMD EPYC, Intel Xeon).", "HSE06 single point, 4 runs (164 atoms): 373 to 626 s each on 16 vCPUs (AMD EPYC, Intel Xeon)."]}